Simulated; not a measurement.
{"formula": "Ag6SnSb", "space_group": "Pmm2", "property": "Mössbauer parameters", "of": {"nucleus": "119Sn"}, "method": {"name": "r²SCAN", "program": "dft", "known_error": "In our tests its isomer shifts missed 27 measured ones by 0.12 mm/s on average, and its splittings were typically a quarter off, and too large for tin(II)."}, "notes": ["The parameters are for atoms at rest. Velocities are for the γ ray of 23.87 keV. The splitting has the sign of eQVzz, for the excited level's tabulated quadrupole moment Q of −132 mb (Stone, IAEA, INDC(NDS)-0833, 2021).", "The isomer shift is against CaSnO₃ or SnO₂, from the density at the nucleus by a straight line that is fitted to the measured shifts of 27 sites. How well it ranks similar crystals hasn't been tested.", "Spin–orbit coupling is left out, which can move the gradients at and beside Sn and Sb. In our tests it moved some heavy elements' by next to nothing, and Bi's in Bi₂Se₃ by over half."], "structure": {"cell": {"a": 4.804, "b": 6.054, "c": 5.262}, "sites": [["Ag", "1a", 0, 0, 0], ["Ag", "1d", 0.5, 0.5, 0.3505], ["Ag", "2g", 0, 0.2535, 0.5214], ["Ag", "2h", 0.5, 0.2543, 0.8414], ["Sn", "1b", 0, 0.5, 0.0138], ["Sb", "1c", 0.5, 0, 0.3507]], "relaxed_in": "r²SCAN", "starting_structure": "a calculated one from the Materials Project"}, "values": {"sites": {"Sn": {"isomer_shift_mm_per_s": 2.09, "quadrupole_splitting_mm_per_s": 0.14, "Vzz_1e21_V_per_m2": -1.62, "asymmetry": 0.2, "Vzz_axis": "along b (towards a neighbouring Ag)"}}}, "ground_state": {"method": "r²SCAN", "program": "dft", "energy_above_hull_meV_per_atom": 36, "magnetic_order": "none"}, "notes_on_the_results": {"notes": ["By Löwdin's projections, Sn's valence shell holds 1.66 s and 3.34 p electrons, of which the p orbital along the axis of Vzz holds 1.11 electrons, and the two across it 1.11 each on average. These counts move charge from anions to cations, so they compare only between sites with like neighbours, and to about 0.03 electron. In our tests an imbalance of under 0.2 electron followed the gradient poorly. In a few test crystals an s electron was worth about +3.6 mm/s of shift, and a p electron −0.4."]}, "run_times": {"this_property": ["r²SCAN single point with electric field gradients, 2 runs (8 atoms): 18 s (1,260 k-points) and 40 s (2,600 k-points) on 16 vCPUs (AMD EPYC).", "r²SCAN single point (8 atoms, 588 k-points): 90 s on 4 vCPUs (Intel Xeon).", "Together these used 21 vCPU-minutes."]}}